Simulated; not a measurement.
{"formula": "LaYGa2O6", "space_group": "Pmc2_1", "property": "infrared spectrum", "method": {"name": "r²SCAN, from the harmonic vibrations at Γ and the Born charges", "program": "dft", "known_error": "In our tests of r²SCAN on 200 measured infrared and Raman lines of 41 crystals, half of the frequencies were within 1.6% and nine in ten within 7%, soft ones worst, but no intensity was compared with a measurement."}, "notes": ["By symmetry, the optical modes are 13A2, seen in Raman spectra alone; and 16A1 + 12B1 + 16B2, seen in both Raman and infrared spectra.", "Only a few kinds of bond are examined in naming a mode's motion, so it may also stretch others.", "The lines are at their harmonic, transverse frequencies. Stability away from Γ wasn't calculated. Intensities are areas, averaged over directions and for a mole of the formula as it's written. A relative one has the largest as 100, and is null where symmetry forbids the line. Brackets give the direction of the field that is absorbed. Only the main shares of the kinetic energy are given.", "The remaining notes are on the crystal's structure and ground state.", "The gap in r²SCAN is typically 20 to 30% too narrow, by our tests."], "values": {"infrared_active_lines": 44, "strongest_line_cm-1": 286, "its_intensity_km_per_mol": 1430, "total_intensity_km_per_mol": 8519, "highest_polar_longitudinal_frequency_cm-1": 680, "lines": [{"frequency_cm-1": 101, "symmetry": "A2", "relative_intensity": null, "raman_active": true, "kinetic_energy": "La 59%, Y 25%"}, {"frequency_cm-1": 113, "symmetry": "A1 (∥ c)", "relative_intensity": 3, "raman_active": true, "kinetic_energy": "La 63%, Y 24%"}, {"frequency_cm-1": 123, "symmetry": "B2 (∥ b)", "relative_intensity": 1, "raman_active": true, "kinetic_energy": "La 62%, Y 29%"}, {"frequency_cm-1": 127, "symmetry": "A1 (∥ c)", "relative_intensity": 0, "raman_active": true, "kinetic_energy": "La 38%, Y 34%, Ga 24%"}, {"frequency_cm-1": 128, "symmetry": "B2 (∥ b)", "relative_intensity": 0, "raman_active": true, "kinetic_energy": "La 51%, Y 27%, Ga 20%"}, {"frequency_cm-1": 157, "symmetry": "A2", "relative_intensity": null, "raman_active": true, "kinetic_energy": "La 38%, Y 33%, Ga 17%"}, {"frequency_cm-1": 161, "symmetry": "A1 (∥ c)", "relative_intensity": 0, "raman_active": true, "kinetic_energy": "Y 41%, La 33%, O 25%"}, {"frequency_cm-1": 162, "symmetry": "B1 (∥ a)", "relative_intensity": 0, "raman_active": true, "kinetic_energy": "Ga 78%"}, {"frequency_cm-1": 168, "symmetry": "A2", "relative_intensity": null, "raman_active": true, "kinetic_energy": "Ga 53%, Y 34%"}, {"frequency_cm-1": 168, "symmetry": "B1 (∥ a)", "relative_intensity": 32, "raman_active": true, "kinetic_energy": "O 44%, La 26%, Ga 25%"}, {"frequency_cm-1": 173, "symmetry": "B2 (∥ b)", "relative_intensity": 18, "raman_active": true, "kinetic_energy": "Y 45%, O 22%, Ga 17%"}, {"frequency_cm-1": 185, "symmetry": "B2 (∥ b)", "relative_intensity": 15, "raman_active": true, "kinetic_energy": "Y 49%, La 29%"}, {"frequency_cm-1": 189, "symmetry": "A2", "relative_intensity": null, "raman_active": true, "kinetic_energy": "Ga 94%"}, {"frequency_cm-1": 190, "symmetry": "B1 (∥ a)", "relative_intensity": 6, "raman_active": true, "kinetic_energy": "Y 48%, La 27%, O 24%"}, {"frequency_cm-1": 191, "symmetry": "A1 (∥ c)", "relative_intensity": 15, "raman_active": true, "kinetic_energy": "Y 39%, Ga 38%"}, {"frequency_cm-1": 221, "symmetry": "A1 (∥ c)", "relative_intensity": 7, "raman_active": true, "kinetic_energy": "O 60%, Ga 25%"}, {"frequency_cm-1": 221, "symmetry": "B1 (∥ a)", "relative_intensity": 0, "raman_active": true, "kinetic_energy": "O 75%, Y 16%"}, {"frequency_cm-1": 224, "symmetry": "B2 (∥ b)", "relative_intensity": 8, "raman_active": true, "kinetic_energy": "O 60%, Ga 37%"}, {"frequency_cm-1": 244, "symmetry": "A1 (∥ c)", "relative_intensity": 11, "raman_active": true, "kinetic_energy": "Ga 47%, O 42%"}, {"frequency_cm-1": 253, "symmetry": "A2", "relative_intensity": null, "raman_active": true, "kinetic_energy": "O 61%, Ga 39%"}, {"frequency_cm-1": 262, "symmetry": "B1 (∥ a)", "relative_intensity": 59, "raman_active": true, "kinetic_energy": "Ga 53%, O 47%"}, {"frequency_cm-1": 267, "symmetry": "B2 (∥ b)", "relative_intensity": 5, "raman_active": true, "kinetic_energy": "Ga 58%, O 33%"}, {"frequency_cm-1": 282, "symmetry": "B2 (∥ b)", "relative_intensity": 67, "raman_active": true, "kinetic_energy": "O 66%, Ga 31%"}, {"frequency_cm-1": 286, "symmetry": "A1 (∥ c)", "relative_intensity": 100, "raman_active": true, "kinetic_energy": "O 75%, Ga 25%"}, {"frequency_cm-1": 286, "symmetry": "B1 (∥ a)", "relative_intensity": 10, "raman_active": true, "kinetic_energy": "Ga 80%, O 16%"}, {"frequency_cm-1": 292, "symmetry": "A2", "relative_intensity": null, "raman_active": true, "kinetic_energy": "Ga 69%, O 30%"}, {"frequency_cm-1": 296, "symmetry": "A1 (∥ c)", "relative_intensity": 14, "raman_active": true, "kinetic_energy": "Ga 44%, O 41%"}, {"frequency_cm-1": 307, "symmetry": "A1 (∥ c)", "relative_intensity": 21, "raman_active": true, "kinetic_energy": "O 65%, Ga 21%"}, {"frequency_cm-1": 316, "symmetry": "B2 (∥ b)", "relative_intensity": 15, "raman_active": true, "kinetic_energy": "Ga 53%, O 27%, Y 16%"}, {"frequency_cm-1": 318, "symmetry": "A2", "relative_intensity": null, "raman_active": true, "kinetic_energy": "O 88%"}, {"frequency_cm-1": 323, "symmetry": "A1 (∥ c)", "relative_intensity": 6, "raman_active": true, "kinetic_energy": "O 88%"}, {"frequency_cm-1": 326, "symmetry": "B1 (∥ a)", "relative_intensity": 30, "raman_active": true, "kinetic_energy": "O 86%"}, {"frequency_cm-1": 348, "symmetry": "B2 (∥ b)", "relative_intensity": 9, "raman_active": true, "kinetic_energy": "O 90%"}, {"frequency_cm-1": 355, "symmetry": "B1 (∥ a)", "relative_intensity": 37, "raman_active": true, "kinetic_energy": "O 90%", "motion": "stretches Ga–O"}, {"frequency_cm-1": 367, "symmetry": "B2 (∥ b)", "relative_intensity": 0, "raman_active": true, "kinetic_energy": "O 87%"}, {"frequency_cm-1": 369, "symmetry": "A2", "relative_intensity": null, "raman_active": true, "kinetic_energy": "O 96%", "motion": "stretches Ga–O"}, {"frequency_cm-1": 370, "symmetry": "A1 (∥ c)", "relative_intensity": 0, "raman_active": true, "kinetic_energy": "O 92%"}, {"frequency_cm-1": 371, "symmetry": "A2", "relative_intensity": null, "raman_active": true, "kinetic_energy": "O 97%", "motion": "stretches Ga–O"}, {"frequency_cm-1": 378, "symmetry": "B2 (∥ b)", "relative_intensity": 59, "raman_active": true, "kinetic_energy": "O 85%"}, {"frequency_cm-1": 393, "symmetry": "B1 (∥ a)", "relative_intensity": 5, "raman_active": true, "kinetic_energy": "O 97%", "motion": "stretches Ga–O"}, {"frequency_cm-1": 395, "symmetry": "A1 (∥ c)", "relative_intensity": 0, "raman_active": true, "kinetic_energy": "O 99%", "motion": "stretches Ga–O"}, {"frequency_cm-1": 420, "symmetry": "A1 (∥ c)", "relative_intensity": 5, "raman_active": true, "kinetic_energy": "O 89%"}, {"frequency_cm-1": 435, "symmetry": "B2 (∥ b)", "relative_intensity": 0, "raman_active": true, "kinetic_energy": "O 98%"}, {"frequency_cm-1": 465, "symmetry": "A2", "relative_intensity": null, "raman_active": true, "kinetic_energy": "O 100%"}, {"frequency_cm-1": 479, "symmetry": "A1 (∥ c)", "relative_intensity": 2, "raman_active": true, "kinetic_energy": "O 97%"}, {"frequency_cm-1": 502, "symmetry": "B2 (∥ b)", "relative_intensity": 0, "raman_active": true, "kinetic_energy": "O 98%"}, {"frequency_cm-1": 526, "symmetry": "B2 (∥ b)", "relative_intensity": 0, "raman_active": true, "kinetic_energy": "O 100%"}, {"frequency_cm-1": 530, "symmetry": "B1 (∥ a)", "relative_intensity": 6, "raman_active": true, "kinetic_energy": "O 97%", "motion": "stretches Ga–O"}, {"frequency_cm-1": 540, "symmetry": "A1 (∥ c)", "relative_intensity": 11, "raman_active": true, "kinetic_energy": "O 90%"}, {"frequency_cm-1": 542, "symmetry": "A2", "relative_intensity": null, "raman_active": true, "kinetic_energy": "O 96%", "motion": "stretches Ga–O"}, {"frequency_cm-1": 549, "symmetry": "B1 (∥ a)", "relative_intensity": 0, "raman_active": true, "kinetic_energy": "O 98%", "motion": "stretches Ga–O"}, {"frequency_cm-1": 561, "symmetry": "A2", "relative_intensity": null, "raman_active": true, "kinetic_energy": "O 98%", "motion": "stretches Ga–O"}, {"frequency_cm-1": 566, "symmetry": "A1 (∥ c)", "relative_intensity": 5, "raman_active": true, "kinetic_energy": "O 96%", "motion": "stretches Ga–O"}, {"frequency_cm-1": 589, "symmetry": "B2 (∥ b)", "relative_intensity": 6, "raman_active": true, "kinetic_energy": "O 98%", "motion": "stretches Ga–O"}, {"frequency_cm-1": 656, "symmetry": "B1 (∥ a)", "relative_intensity": 6, "raman_active": true, "kinetic_energy": "O 97%", "motion": "stretches Ga–O"}, {"frequency_cm-1": 657, "symmetry": "B2 (∥ b)", "relative_intensity": 0, "raman_active": true, "kinetic_energy": "O 100%", "motion": "stretches Ga–O"}, {"frequency_cm-1": 693, "symmetry": "A2", "relative_intensity": null, "raman_active": true, "kinetic_energy": "O 99%", "motion": "stretches Ga–O"}]}, "structure": {"cell": {"a": 7.711, "b": 5.383, "c": 5.522}, "sites": [["La", "2a", 0, 0.2398, 0], ["Y", "2b", 0.5, 0.2626, 0.1002], ["Ga", "4c", 0.2577, 0.2471, 0.5421], ["O", "2a", 0, 0.32, 0.5513], ["O", "2b", 0.5, 0.1486, 0.5058], ["O", "4c", 0.2153, 0.0468, 0.243], ["O", "4c", 0.3063, 0.4565, 0.8335]], "relaxed_in": "r²SCAN", "starting_structure": "a calculated one from the Open Quantum Materials Database"}, "ground_state": {"method": "r²SCAN", "program": "dft", "energy_above_hull_meV_per_atom": 37, "magnetic_order": "none"}, "notes_on_the_results": {"notes": ["The Born charges, as means over directions and each element's atoms, are 4.18 for La, 3.91 for Y, 3.34 for Ga and −2.46 for O. A line's dipole needn't follow from the mean Born charges, since their principal values run from −2.80 to −1.92 for O."]}, "run_times": {"this_property": ["r²SCAN DFPT Γ-point phonons, permittivity and Born charges with their ground state (20 atoms, 36 k-points, further k-points of its own for the field's response): 42 s on 16 vCPUs (AMD EPYC)."]}}